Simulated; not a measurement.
{"formula": "Ba2VO4", "space_group": "Pnma", "property": "magnetic ordering temperature, exchange couplings and magnons", "method": {"name": "r²SCAN+U (U = 1 eV on V) fit to collinear orders' energies, with a classical Monte Carlo", "program": "The DFT code and UppASD 6.0.2", "known_error": "On oxides and fluorides with a U it was mostly too low, and came within a quarter of the measured ordering temperature for 7 of 9 in our first test but only 1 of 11 in a second, where it gave 0.1 to 2 times the measured one, and it was far too high for a ferromagnetic iodide."}, "notes": ["These values belong to the calculated collinear order, which may well not be the real one, and another order would have others.", "The couplings are from the energies of collinear orders, with the relaxed crystal held. 21 runs were made, in cells of up to 56 atoms. The k-meshes have 24 to 54 points.", "The model leaves out anisotropy, which can hold a collinear order against a small gain.", "The Curie–Weiss temperature is much rougher than an ordering temperature, and can have the wrong sign where couplings compete.", "A coupling's neighbours are the number of such pairs that an atom of its first site has, on average.", "With the same couplings, quantum spins S would have mean-field and Curie–Weiss temperatures (S + 1)/S times as large as these classical ones.", "With a U the couplings and magnons may still be too strong. Classical spins order too low, which can hide that in the temperature.", "The remaining notes are on the crystal's structure and ground state.", "r²SCAN+U can choose the wrong magnetic order, or give one to a crystal that really has none.", "A U can give moments to a compound with one d electron that really has none, as it does the metal SrVO₃, and VO₂, whose ions really pair."], "caution": "Some of these results are doubtful; see the notes after them.", "structure": {"cell": {"a": 7.691, "b": 5.982, "c": 10.444}, "sites": [["Ba", "4c", 0.0007, 0.25, 0.1958], ["Ba", "4c", 0.152, 0.25, 0.5735], ["V", "4c", 0.2175, 0.25, 0.9209], ["O", "4c", 0.3225, 0.25, 0.0767], ["O", "4c", 0.4867, 0.25, 0.589], ["O", "8d", 0.2033, 0.0031, 0.3539]], "relaxed_in": "r²SCAN+U (U = 1 eV on V)", "starting_structure": "a guess, made by putting other elements into another crystal's structure, and relaxing or resizing it with learned potentials"}, "values": {"curie_temperature_K": null, "mean_field_temperature_K": null, "curie_weiss_temperature_K": 1.6, "model_keeps_the_order": false, "magnon_bandwidth_meV": null, "mean_spins_with_what_they_induce_μB": {"V": 1.0}, "chief_couplings": [{"pair": "V–V", "distance_Å": 4.78, "neighbours": 2, "J_meV": -0.46}, {"pair": "V–V", "distance_Å": 5.25, "neighbours": 2, "J_meV": 0.18}, {"pair": "V–V", "distance_Å": 5.53, "neighbours": 2, "J_meV": 0.23}, {"pair": "V–V", "distance_Å": 5.98, "neighbours": 2, "J_meV": -0.01}, {"pair": "V–V", "distance_Å": 6.04, "neighbours": 4, "J_meV": 0.12}, {"pair": "V–V", "distance_Å": 7.69, "neighbours": 2, "J_meV": -0.01}, {"pair": "V–V", "distance_Å": 7.88, "neighbours": 2, "J_meV": -0.03}, {"pair": "V–V", "distance_Å": 7.96, "neighbours": 4, "J_meV": 0.04}]}, "ground_state": {"method": "r²SCAN+U", "program": "dft", "energy_above_hull_meV_per_atom": 6, "magnetic_order": "ferromagnetic", "kind_of_order_is_decided_in_this_method": false}, "notes_on_the_results": {"notes": ["They are fitted to E = −Σ J e·e over pairs of unit vectors, so a positive J favours parallel spins. There are 9 couplings, out to 9.4 Å, which take in those of longer bonds. Of the couplings, 1 is too small to tell from none, and taken as none. The fit misses the energies by 0.00 meV per spin, where those energies span 1.4 meV per spin. One of the orders lies 0.48 meV per spin below the calculated order.", "All of one atom's couplings add up to: V +0.42 meV.", "Cooled in UppASD, the model ends in a spiral with a period of about 18 Å, 0.54 meV per spin below this order. That gain is 71.9% of the cooled state's energy. In that state the V–V pairs at 4.78 Å that are parallel in this order have a mean cosine of −0.89, and the V–V pairs at 6.04 Å that are parallel in this order have a mean cosine of +0.26.", "In a classical Monte Carlo (UppASD) the cooled state orders at 3.1 K, against 5.8 K in mean field. Since that state isn't the collinear order that was calculated, neither of its temperatures is given as a value.", "The remaining notes are on the crystal's structure and ground state.", "The crystal lies 6 meV per atom above another structure of this formula, one from the Materials Project in space group P2_1/c.", "The lowest calculated mixture of competing phases rests on the fitted energy of V, with which that metal's compounds are usually off by 0.1 eV for each of its atoms, and seldom by over 0.3. Alloys and other metal-rich compounds of V are left out in r²SCAN+U, and one of them might lower the mixture.", "The magnetic order is undecided, since the lowest states are too close to rank with confidence.", "The gap depends on the order: in r²SCAN+U and on the same k-points, another state, with opposed spins and no net moment, has a gap that is 0.12 eV wider."]}, "run_times": {"this_property": ["r²SCAN+U single point, 21 runs (spin-polarised): from 14 s (28 atoms, 54 k-points) to 50 s (56 atoms, 24 k-points) on 16 vCPUs (AMD EPYC), summing to 11 min.", "UppASD, classical Heisenberg Monte Carlo temperature scan with the model's ground state (4 spins and 40 couplings per cell, supercells of some thousands of spins): 34 s on 16 vCPUs (AMD EPYC).", "Together these used 3.1 vCPU-hours."]}}